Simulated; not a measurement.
{"formula": "NiCu", "space_group": "P6_3/mmc", "property": "Bader charges", "method": {"name": "r²SCAN, with Bader's analysis of the density", "program": "our DFT code", "known_error": "In our tests on over 100 crystals, our DFT code's and VASP's mean charges of an element differed by 0.01 e in the median, and by about 0.3 e at most, in perchlorates, where our DFT code's match a calculation with all the electrons."}, "notes": ["A Bader charge is not an oxidation state: in a salt it's usually smaller, and in an alloy it also counts how the atoms share the space.", "Our own script averages the atoms' charges, and gives any maximum of the density on a bond between two like atoms of a non-metal or metalloid to those atoms.", "Electrons between the atoms, as in an electride, count as an atom's unless the density has a maximum there."], "caution": "The crystal's structure or ground state is in some doubt; see the notes after the results.", "structure": {"cell": {"a": 2.478, "c": 8.193}, "sites": [["Ni", "2c", "1/3", "2/3", 0.25], ["Cu", "2a", 0, 0, 0]], "relaxed_in": "r²SCAN", "starting_structure": "a calculated one from the Alexandria database"}, "values": {"mean_charges_e": {"Ni": -0.05, "Cu": 0.05}, "mean_basin_volumes_Å3": {"Ni": 11.1, "Cu": 10.7}}, "ground_state": {"method": "r²SCAN", "program": "our DFT code", "energy_above_hull_meV_per_atom": 49, "magnetic_order": "antiferromagnetic", "kind_of_order_is_decided_in_this_method": false}, "notes_on_the_results": {"notes": ["The remaining notes are on the crystal's structure and ground state.", "Another structure of this formula, one from the Materials Project in space group R-3m, lies 10 meV per atom below the crystal.", "The magnetic order is undecided, since the lowest states are too close to rank with confidence. DFT often gives a metal weak moments that the real one lacks, so this one's may not be real."]}, "run_times": {"this_property": ["Our DFT code, r²SCAN single point with Bader charges (4 atoms, 5,832 k-points, spin-polarised): 96 s on 4 vCPUs (AMD EPYC)."]}}